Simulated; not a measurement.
{"series": "Crystals of Mo with 2 ligands bound by 1 C, 1 ligand bound by 3 C, 1 ligand bound by 5 C", "what_changes": "the ligands, or the crystal's form", "about": "These values are gathered from the members' own records, and the series may have further members that aren't given here. A pair of members is compared in the methods that have both. The methods disagree on it if two put it in opposite orders, each by more than any stated margin, and it's otherwise too close to tell if one is within that margin. Signs are counted likewise. A percentage is null where the mean size is within the margin. Agreement between methods doesn't show that they're right.", "quantities": [{"quantity": "the static energy of sublimation, in kJ/mol", "methods_and_checks": ["Plane-wave PAW DFT in VASP 6.6.1, at 520 eV, without spin–orbit coupling. rev-vdW-DF2 relaxed the crystal, with its cell and in its starting symmetry unless a mode at Γ proved clearly unstable, and the free molecule. r²SCAN-D4, r²SCAN+rVV10 and, in all but the dearest crystals, PBE0-D4 are single points on those structures. The compound is taken to stay this crystal and to evaporate whole: melting, other crystal forms, the loss of a ligand and decomposition weren't calculated, so a value doesn't show that it can be sublimed. In a check against measurements, rev-vdW-DF2 met our marks for enthalpies and temperatures, but missed our mark for changes between like compounds. They're mostly halides, carbonyls, cyclopentadienyls and β-diketonates, with no amide or alkoxide. Some vibrations, single points and gases' shapes were redone after its first scores. On 69 measured crystals the enthalpy's mean error was 13% in rev-vdW-DF2, 13% in r²SCAN-D4, 19% in r²SCAN+rVV10 and 11% in PBE0-D4, with biases of +8%, +3%, +17% and +3%. Part of that is the measurements', as two of one compound differ by 13% on average, in the 39 that have several. In rev-vdW-DF2 the change between 92 like pairs was off by 14 kJ/mol (81% of its mean size), with the right sign in 40 of the 53 changes of 10 kJ/mol or more. On 29, the kelvins at which a measured pressure is reached were off by 8%, 12%, 8% and 12%, in that order of methods, and the pressures by a mean 1.0, 1.6, 1.0 and 1.7 powers of ten. For the 16 metal-organics, hypothetical packings included, log10 of the calculated pressure over the measured one averaged +1.2, +1.9, +0.1 and +2.4, and 9 M(acac)3's entropies of sublimation were 12 to 20% too high, which r²SCAN+rVV10's high enthalpies offset. Hypothetical packings were off by 24% in 25 enthalpies and 15% in 6 temperatures, in rev-vdW-DF2. The worst temperature, ZrBr4's, was off by -44%."], "members": [{"member": "Mo(C5H5)(allyl)(CO)2 (C5H5 is c1cc[cH-]c1; allyl is C=C[CH2-]) in P2_1/c, hypothetical, packed as its analogue in COD 4075999", "rev-vdW-DF2": 95.2, "r²SCAN-D4": 87.0, "r²SCAN+rVV10": 99.0, "PBE0-D4": 85.3}, {"member": "Mo(C4H7)(C5H5)(CO)2 (C4H7 is C=C([CH2-])C; C5H5 is c1cc[cH-]c1) in P2_1/c, hypothetical, packed as its analogue in COD 4062528", "rev-vdW-DF2": 101.3, "r²SCAN-D4": 94.6, "r²SCAN+rVV10": 107.2, "PBE0-D4": 91.8}, {"member": "Mo(C6H9)(C5H5)(CO)2 (C6H9 is C1=CCCC[CH-]1; C5H5 is c1cc[cH-]c1) in P2_1/c, hypothetical, packed as its analogue in COD 4062529", "rev-vdW-DF2": 108.8, "r²SCAN-D4": 98.3, "r²SCAN+rVV10": 113.3, "PBE0-D4": 96.7}, {"member": "Mo(C7H7O2)(allyl)(CO)2 (C7H7O2 is COC([O-])=C1C=CC=C1; allyl is C=C[CH2-]) in C2/c, COD 4069245", "rev-vdW-DF2": 119.0, "r²SCAN-D4": 110.5, "r²SCAN+rVV10": 126.0, "PBE0-D4": 106.5}, {"member": "Mo(C10H9)(allyl)(CO)2 (C10H9 is Cc1cc2cccc[c-]2c1; allyl is C=C[CH2-]) in P2_1/c, COD 4089500", "rev-vdW-DF2": 111.9, "r²SCAN-D4": 103.8, "r²SCAN+rVV10": 118.1, "PBE0-D4": 102.0}, {"member": "Mo(C11H11)(allyl)(CO)2 (C11H11 is Cc1ccc(C)[c-]2cccc12; allyl is C=C[CH2-]) in P2_1/c, COD 4089501", "rev-vdW-DF2": 118.4, "r²SCAN-D4": 107.9, "r²SCAN+rVV10": 122.7, "PBE0-D4": 104.7}], "agreement": {"margin": 2.0, "all methods": {"on_each_member's_sign": {"agree": 6, "disagree": 0}, "on_each_pair's_order": {"agree": 14, "disagree": 0, "too_close_to_tell": 1}}, "r²SCAN-D4 against rev-vdW-DF2": {"on_each_member's_sign": {"agree": 6, "disagree": 0}, "on_each_pair's_order": {"agree": 14, "disagree": 0, "too_close_to_tell": 1}, "mean_difference": -8.75, "mean_absolute_difference_as_percent_of_the_mean_size": 8.0, "mean_absolute_difference_in_changes_between_members_as_percent_of_their_mean_size": 15.3}, "r²SCAN+rVV10 against rev-vdW-DF2": {"on_each_member's_sign": {"agree": 6, "disagree": 0}, "on_each_pair's_order": {"agree": 14, "disagree": 0, "too_close_to_tell": 1}, "mean_difference": 5.28, "mean_absolute_difference_as_percent_of_the_mean_size": 4.8, "mean_absolute_difference_in_changes_between_members_as_percent_of_their_mean_size": 13.3}, "PBE0-D4 against rev-vdW-DF2": {"on_each_member's_sign": {"agree": 6, "disagree": 0}, "on_each_pair's_order": {"agree": 14, "disagree": 0, "too_close_to_tell": 1}, "mean_difference": -11.3, "mean_absolute_difference_as_percent_of_the_mean_size": 10.3, "mean_absolute_difference_in_changes_between_members_as_percent_of_their_mean_size": 17.9}}}, {"quantity": "the temperature at which the crystal's vapour pressure is 133 Pa, in K", "methods_and_checks": ["Plane-wave PAW DFT in VASP 6.6.1, at 520 eV, without spin–orbit coupling. rev-vdW-DF2 relaxed the crystal, with its cell and in its starting symmetry unless a mode at Γ proved clearly unstable, and the free molecule. r²SCAN-D4, r²SCAN+rVV10 and, in all but the dearest crystals, PBE0-D4 are single points on those structures. The compound is taken to stay this crystal and to evaporate whole: melting, other crystal forms, the loss of a ligand and decomposition weren't calculated, so a value doesn't show that it can be sublimed. Every method shares rev-vdW-DF2's harmonic vibrations. The crystal has no thermal expansion or disorder, which overstates the entropy of sublimation and the pressure. The gas is ideal, with one conformer and any mirror image. Above its melting point the real pressure is the liquid's, which is lower. In a check against measurements, rev-vdW-DF2 met our marks for enthalpies and temperatures, but missed our mark for changes between like compounds. They're mostly halides, carbonyls, cyclopentadienyls and β-diketonates, with no amide or alkoxide. Some vibrations, single points and gases' shapes were redone after its first scores. On 69 measured crystals the enthalpy's mean error was 13% in rev-vdW-DF2, 13% in r²SCAN-D4, 19% in r²SCAN+rVV10 and 11% in PBE0-D4, with biases of +8%, +3%, +17% and +3%. Part of that is the measurements', as two of one compound differ by 13% on average, in the 39 that have several. In rev-vdW-DF2 the change between 92 like pairs was off by 14 kJ/mol (81% of its mean size), with the right sign in 40 of the 53 changes of 10 kJ/mol or more. On 29, the kelvins at which a measured pressure is reached were off by 8%, 12%, 8% and 12%, in that order of methods, and the pressures by a mean 1.0, 1.6, 1.0 and 1.7 powers of ten. For the 16 metal-organics, hypothetical packings included, log10 of the calculated pressure over the measured one averaged +1.2, +1.9, +0.1 and +2.4, and 9 M(acac)3's entropies of sublimation were 12 to 20% too high, which r²SCAN+rVV10's high enthalpies offset. Hypothetical packings were off by 24% in 25 enthalpies and 15% in 6 temperatures, in rev-vdW-DF2. The worst temperature, ZrBr4's, was off by -44%."], "members": [{"member": "Mo(C5H5)(allyl)(CO)2 (C5H5 is c1cc[cH-]c1; allyl is C=C[CH2-]) in P2_1/c, hypothetical, packed as its analogue in COD 4075999", "rev-vdW-DF2": 353.0, "r²SCAN-D4": 321.0, "r²SCAN+rVV10": 368.0, "PBE0-D4": 314.0}, {"member": "Mo(C4H7)(C5H5)(CO)2 (C4H7 is C=C([CH2-])C; C5H5 is c1cc[cH-]c1) in P2_1/c, hypothetical, packed as its analogue in COD 4062528", "rev-vdW-DF2": 364.0, "r²SCAN-D4": 338.0, "r²SCAN+rVV10": 386.0, "PBE0-D4": 327.0}], "agreement": {"margin": 5.0, "all methods": {"on_each_member's_sign": {"agree": 2, "disagree": 0}, "on_each_pair's_order": {"agree": 1, "disagree": 0}}, "r²SCAN-D4 against rev-vdW-DF2": {"on_each_member's_sign": {"agree": 2, "disagree": 0}, "on_each_pair's_order": {"agree": 1, "disagree": 0}, "mean_difference": -29.0, "mean_absolute_difference_as_percent_of_the_mean_size": 8.1, "mean_absolute_difference_in_changes_between_members_as_percent_of_their_mean_size": 54.5}, "r²SCAN+rVV10 against rev-vdW-DF2": {"on_each_member's_sign": {"agree": 2, "disagree": 0}, "on_each_pair's_order": {"agree": 1, "disagree": 0}, "mean_difference": 18.5, "mean_absolute_difference_as_percent_of_the_mean_size": 5.2, "mean_absolute_difference_in_changes_between_members_as_percent_of_their_mean_size": 63.6}, "PBE0-D4 against rev-vdW-DF2": {"on_each_member's_sign": {"agree": 2, "disagree": 0}, "on_each_pair's_order": {"agree": 1, "disagree": 0}, "mean_difference": -38.0, "mean_absolute_difference_as_percent_of_the_mean_size": 10.6, "mean_absolute_difference_in_changes_between_members_as_percent_of_their_mean_size": 18.2}}}]}